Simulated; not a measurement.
{"formula": "HgBeSe2", "space_group": "I-42d", "property": "point defect", "of": {"defect": "Be vacancy"}, "method": {"name": "r²SCAN supercell at one k-point, searched from several starting structures in PBEsol, corrected for its size, and set against HSE06's band edges", "program": "VASP 6.6.1, with our DFT code for the band edges and the permittivity, and pydefect 0.10.1 for the correction"}, "notes": ["Charges from +4 to −2 were calculated, in a supercell of 48 atoms whose images lie 10.6 Å apart. There, at one mean-value k-point, away from Γ, VASP relaxed 34 defect structures with PBEsol, and then, with r²SCAN, the best at each charge that the defect held. A relaxation stops, often at its first step in the second functional, once it is predicted to gain under 4 meV more in the first or 8 meV in the second, and that gain is counted. One that runs out of steps may have up to 50 meV left. The size correction (after Kumagai and Oba) uses a static permittivity of 14.3 to 17.9 by axis.", "At a charge of 0 or above, the vacancy's holes can bond the anions around it in many ways. So further starting structures brought those anions together, or moved one towards the empty site. The most promising new structures, if any, were also relaxed in r²SCAN, and count where it finds them clearly lower. A still lower one isn't ruled out.", "Only the nearest neighbours are listed, so longer bonds may be left out.", "The remaining notes are on the crystal's structure and ground state.", "The gap in r²SCAN is typically 20 to 30% too narrow, by our tests."], "structure": {"cell": {"a": 5.743, "c": 10.849}, "sites": [["Hg", "4a", 0, 0, 0], ["Be", "4b", 0, 0, 0.5], ["Se", "8d", 0.3128, 0.25, 0.125]], "relaxed_in": "r²SCAN", "starting_structure": "a calculated one from the Alexandria database"}, "values": {"host_band_gap_eV": 1.86, "stable_charges": [2, 0, -2], "transition_levels": [{"charges": "+2/0", "above_valence_band_eV": 0.39, "below_conduction_band_eV": 1.47}, {"charges": "0/-2", "above_valence_band_eV": 0.61, "below_conduction_band_eV": 1.25}], "formation_energy_with_fermi_level_at_valence_band_top_eV": {"+4": 1.0, "+3": 0.88, "+2": 0.67, "+1": 1.3, "0": 1.44, "-1": 2.28, "-2": 2.65}, "formation_energy_with_fermi_level_in_mid_gap_eV": 0.8, "growth_for_these_energies": {"favours_the_defect": "most", "chemical_potentials_from_elements_at_0_K_eV": {"Be": -1.88}, "in_equilibrium_with": ["the phases into which the crystal would decompose, in its place", "elemental Se", "solid BeSe from the Materials Project"]}, "opposite_growth": {"chemical_potentials_from_elements_at_0_K_eV": {"Be": -1.35}, "in_equilibrium_with": ["the phases into which the crystal would decompose, in its place", "elemental Hg", "solid BeSe from the Materials Project", "solid HgSe from the Materials Project"], "adds_to_formation_energy_eV": 0.52}, "capture_of_a_carrier": {"charge_before": 0, "captures": "electron", "zero_phonon_line_eV": 1.03, "relaxation_energy_eV": 1.44, "mean_phonon_energy_meV": 15, "huang_rhys_factor": 93.7, "classical_barrier_to_nonradiative_capture_eV": 0.03, "emission_peak_if_radiative_eV": null, "emission_width_at_300_K_eV": null}}, "ground_state": {"method": "r²SCAN", "program": "our DFT code", "energy_above_hull_meV_per_atom": 30, "magnetic_order": "none"}, "notes_on_the_results": {"notes": ["Aligned by the mean electrostatic potential, HSE06's valence-band top lies 0.29 eV below r²SCAN's, and its conduction-band bottom 0.18 eV above r²SCAN's, whose gap is 1.38 eV with the supercell's settings. These values leave out spin–orbit coupling, which narrows the ground state's gap by 0.08 eV. Unless it is said below, a deep level stays put while those edges move, so its depth changes by that edge's shift.", "The level (+2/0) takes more than one electron at once (negative U), and there the charge +1 lies 0.24 eV higher. The level (0/−2) takes more than one electron at once (negative U), and there the charge −1 lies 0.23 eV higher.", "At a charge of −2, its 4 nearest Se (at first 2.25 Å away) move by under 0.05 Å on average. At a charge of 0, its 4 nearest Se (at first 2.25 Å away) move by up to 0.4 Å inwards, and two Se have formed a bond of 2.43 Å. At a charge of +2, one Se atom nearby moves 1.7 Å towards the site, and then has 2 Se at 2.37 to 2.42 Å and 1 Hg at 2.81 Å.", "At a charge of +4 it or the atoms near it can rearrange, but the best such structure that was found misses being stable by 0.33 eV where it comes nearest: one Se atom nearby moves 2.1 Å, into the empty site, and then has 3 Se at 2.41 Å.", "These energies put the crystal 30 meV per atom above its competing phases of other formulas, which is within the functional's error, so it is taken as level with them, which narrows the chemical potentials' range or fixes them.", "At a charge of 0 the defect can capture an electron from the conduction-band bottom, which frees 1.03 eV. The atoms then move, by 16.6 amu^½ Å in mass-weighted distance, and give 1.44 eV to phonons, which is more than that, so it gives off no light. Of that relaxation, 0.10 eV is the correction for the cell's size, mostly for the ions' polarisation beyond it. The motion and its forces are only those within the cell. By the forces that set off that motion, the phonons' mean energy is 15 meV, and so the Huang–Rhys factor is 94. The two states' parabolas cross 0.03 eV up, which is the classical barrier to capture without light. Any error in HSE06's gap passes into these energies. This capture is at the level (0/−1), 0.83 eV above the valence-band top and 1.03 eV below the conduction-band bottom. That isn't among the levels above, since the state at a charge of −1 misses being stable by 0.23 eV where it comes nearest. In that state, with one unpaired electron and 42% of the atoms' spin on three Se, its 4 nearest Se (at first 2.25 Å away) move about 0.05 Å inwards. Stiff modes rule the phonons' mean energy, so the Huang–Rhys factor is a lower bound. In our tests in GaN, this method's emission peaks were 0.15 to 0.9 eV too low.", "With the Fermi level less than 0.53 eV below the conduction-band bottom its energy is below zero, so it would form until it had pushed the Fermi level back."], "on_the_method": {"known_error": "This sort of defect wasn't checked systematically, but donors' levels deeper than 0.1 eV were 0.4 eV from measured ones on average, and anion vacancies' 0.6 eV; formation energies were 0.5 eV off for Schottky and Frenkel pairs, nearly all in halides, and a like calculation of neutral oxygen vacancies was 0.8 eV off."}}, "run_times": {"this_property": ["Our DFT code, r²SCAN single point (8 atoms, 75 k-points): 6 s on 4 vCPUs (AMD EPYC).", "Our DFT code, HSE06 single point with band energies (8 atoms, 75 k-points, bands at 1 k-point): 32 s on 16 vCPUs (AMD EPYC).", "Our DFT code, r²SCAN single point with band energies (8 atoms, 5×5×5 k-mesh, bands at 4 k-points): 8 s on 4 vCPUs (AMD EPYC).", "Our DFT code, r²SCAN DFPT Γ-point phonons, permittivity and Born charges with their ground state (8 atoms, 147 k-points, further k-points of its own for the field's response): 46 s on 16 vCPUs (AMD EPYC).", "pydefect, finite-size charge corrections, 38 runs: 1 to 3 s each on 4 vCPUs, summing to 93 s.", "Its runs, timed or not, include those on the perfect crystal, and any on an element, but not those behind its hull of competing phases."]}}